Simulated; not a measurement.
{"formula": "C16H36Ag2N4O5", "space_group": "C2", "property": "Bader charges", "method": {"name": "r²SCAN+rVV10, with Bader's analysis of the density", "program": "our DFT code", "known_error": "In our tests on over 100 crystals, our DFT code's and VASP's mean charges of an element differed by 0.01 e in the median, and by about 0.3 e at most, in perchlorates, where our DFT code's match a calculation with all the electrons."}, "notes": ["Sites are numbered by element in the order of the structure's list, and are given only where an element's atoms differ by 0.05 e or more.", "A Bader charge is not an oxidation state: in a salt it's usually smaller, and in an alloy it also counts how the atoms share the space.", "Our own script averages the atoms' charges, and gives any maximum of the density on a bond between two like atoms of a non-metal or metalloid to those atoms.", "The remaining notes are on the crystal's structure and ground state.", "r²SCAN+rVV10 puts Cu's and Ag's filled d levels too high, so such a compound's gap is typically 0.6 to 1.1 eV too narrow, and can close."], "structure": {"cell": {"a": 19.713, "b": 5.146, "c": 13.553, "beta": 128.69}, "sites": [["Ag", "4c", 0.1675, -0.0044, 0.0795], ["C", "4c", 0.0065, 0.5055, 0.272], ["C", "4c", 0.0358, 0.2846, 0.8228], ["C", "4c", 0.1046, 0.0116, 0.5427], ["C", "4c", 0.1433, 0.1462, 0.6682], ["C", "4c", 0.172, 0.9889, 0.5221], ["C", "4c", 0.2087, 0.4789, 0.2439], ["C", "4c", 0.2246, 0.0069, 0.778], ["C", "4c", 0.2479, 0.3439, 0.3687], ["O", "2a", 0, 0.7914, 0], ["O", "4c", 0.0122, 0.1321, 0.1726], ["O", "4c", 0.1179, 0.271, 0.8951], ["N", "4c", 0.1321, 0.3356, 0.1389], ["N", "4c", 0.2369, 0.6447, 0.102], ["H", "4c", -0.0092, 0.6767, 0.7735], ["H", "4c", 0.0034, 0.9075, 0.0603], ["H", "4c", 0.0321, 0.5589, 0.6986], ["H", "4c", 0.0476, 0.1185, 0.465], ["H", "4c", 0.0727, 0.4562, 0.354], ["H", "4c", 0.0817, 0.8169, 0.5426], ["H", "4c", 0.0922, 0.4603, 0.0655], ["H", "4c", 0.0966, 0.1554, 0.6863], ["H", "4c", 0.096, 0.2746, 0.1655], ["H", "4c", 0.1443, 0.8962, 0.4315], ["H", "4c", 0.1605, 0.3477, 0.6655], ["H", "4c", 0.1892, 0.6775, 0.2479], ["H", "4c", 0.1916, 0.185, 0.5175], ["H", "4c", 0.1952, 0.5243, 0.0269], ["H", "4c", 0.1983, 0.331, 0.3811], ["H", "4c", 0.2062, 0.8081, 0.7842], ["H", "4c", 0.214, 0.1913, 0.9014], ["H", "4c", 0.2352, 0.6432, 0.6359]], "relaxed_in": "r²SCAN+rVV10", "starting_structure": "a measured one from the Crystallography Open Database"}, "values": {"mean_charges_e": {"Ag": 0.53, "C": 0.3, "O": -1.28, "N": -1.14, "H": 0.14}, "charges_of_unlike_sites_e": {"C1": -0.06, "C2": 1.72, "C3": 0.03, "C4": 0.01, "C5": 0.03, "C6": 0.35, "C7": 0.35, "C8": 0.01, "H1": 0.08, "H2": 0.62, "H3": 0.02, "H4": 0.0, "H5": 0.02, "H6": -0.01, "H7": 0.42, "H8": 0.02, "H9": 0.46, "H10": 0.02, "H11": -0.01, "H12": 0.01, "H13": -0.02, "H14": 0.45, "H15": 0.01, "H16": 0.0, "H17": 0.46, "H18": -0.01}, "mean_basin_volumes_Å3": {"Ag": 22.8, "C": 7.8, "O": 17.2, "N": 12.9, "H": 5.9}}, "ground_state": {"method": "r²SCAN+rVV10", "program": "our DFT code", "energy_above_hull_meV_per_atom": 95, "magnetic_order": "none"}, "notes_on_the_results": {"notes": ["The basins leave out 3% of the cell, where the density is under 0.001 electrons per bohr³."]}, "run_times": {"this_property": ["Our DFT code, r²SCAN+rVV10 single point with Bader charges (63 atoms, 81 k-points): 57 s on 16 vCPUs (AMD EPYC)."]}}